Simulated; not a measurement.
{"material": "amorphous Ca₀.₈La₀.₂O₀.₉₄N₀.₁ on monolayer MoS₂", "family": "amorphous insulators on monolayer channels", "design": {"channel": "MoS2", "host": "Ca", "guest": "La", "share": 0.2, "nitrogen": 0.1}, "what": "one cell of amorphous Ca₀.₈La₀.₂O₀.₉₄N₀.₁", "formula": "Ca42La10N6O48", "method": "Quenched from the melt with the learned potential PET-MAD, which also gave the vibrations, and relaxed with its cell in r²SCAN (our DFT code). The gap with vibrations is from one snapshot, so its difference from the gap at rest is noisy. A gap is at Γ. It passes over one filled level for every 20 anions, and up to as many empty ones that are spread over fewer than ten atoms. The optical permittivity is from r²SCAN in VASP.", "check_against_measurements": {"summary": "This method failed its check, against 20 barriers for holes by photoemission on MoS₂ and WS₂ of one or more layers. A change of insulator was 1.31 eV off (root mean square), where 0.5 was allowed and predicting no change gives 1.28. The values were 1.0 eV off, and the worst, one each of TiO₂ and ZnO, 2.5 eV. Three changes of channel on silica were 0.95 eV off, against 0.57. Six conduction edges by internal photoemission were from 0.4 eV too low to 1.4 eV too high. These figures are from before hydrogen was tethered to the anions in the melt. The channel's gap, which the barrier for electrons subtracts, is unchecked, as are the density, the permittivity and the bonds.", "properties": {}}, "caveats": ["By our own rule, a cell is partly crystallised if its cations' strongest Bragg peak is over half a perfect crystal's. Glassy ones have 0.15 to 0.4 of it, and some lie between.", "The hybrid's gaps of these glasses can miss those of real films by about 2 eV either way. Silica's is 9.9 eV against a measured 8.9 (Afanas'ev and Stesmans, 2000)."], "quench_ps": 14.1, "partly_crystallised": false, "density_g_cm3": 3.673, "optical_permittivity_zz": 3.818, "gap_ev": {"r2scan": 1.787, "hse06": 2.593, "dielectric_dependent_pbe0": 3.394, "dielectric_dependent_pbe0_with_vibrations": 3.11}, "cations": {"Ca": {"anions_around": 5.143, "median_bond_angstrom": 2.364}, "La": {"anions_around": 5.7, "median_bond_angstrom": 2.422}}, "largest_force_left_ev_angstrom": 0.01, "structure_from_learned_potential": {"lattice_angstrom": [[12.19, 0.0, 0.0], [0.0, 12.19, 0.0], [0.0, 0.0, 12.19]], "sites_fractional": [["Ca", 0.5121, 0.9336, 0.5017], ["Ca", 0.9096, 0.8604, 0.6895], ["Ca", 0.6648, 0.9715, 0.2136], ["Ca", 0.5941, 0.1587, 0.6786], ["O", 0.7212, 0.1567, 0.0287], ["Ca", 0.4329, 0.2924, 0.8885], ["Ca", 0.4804, 0.4595, 0.6795], ["Ca", 0.8714, 0.8243, 0.1783], ["O", 0.5283, 0.5656, 0.249], ["La", 0.3324, 0.2342, 0.5504], ["La", 0.1412, 0.9609, 0.2272], ["Ca", 0.5847, 0.0347, 0.9627], ["O", 0.2306, 0.0912, 0.6535], ["Ca", 0.9859, 0.4001, 0.4981], ["O", 0.0108, 0.9369, 0.0978], ["O", 0.7272, 0.901, 0.0475], ["La", 0.1854, 0.4093, 0.3263], ["O", 0.1575, 0.3185, 0.5059], ["O", 0.6991, 0.2758, 0.3523], ["Ca", 0.7204, 0.6474, 0.5744], ["La", 0.2616, 0.4818, 0.0409], ["Ca", 0.2706, 0.9546, 0.5265], ["N", 0.5002, 0.1299, 0.8315], ["N", 0.9407, 0.7135, 0.0311], ["O", 0.9852, 0.7312, 0.7864], ["Ca", 0.5619, 0.7967, 0.764], ["Ca", 0.6397, 0.6963, 0.3205], ["Ca", 0.6971, 0.2991, 0.9097], ["O", 0.125, 0.0021, 0.4211], ["Ca", 0.7665, 0.4544, 0.298], ["Ca", 0.0629, 0.8365, 0.9227], ["O", 0.8892, 0.7494, 0.5267], ["O", 0.2247, 0.3344, 0.1667], ["O", 0.3722, 0.3167, 0.3697], ["O", 0.613, 0.7779, 0.4846], ["O", 0.5353, 0.8344, 0.2214], ["Ca", 0.4868, 0.463, 0.3995], ["O", 0.4861, 0.3275, 0.0796], ["O", 0.7368, 0.827, 0.7293], ["Ca", 0.5724, 0.7793, 0.0447], ["Ca", 0.8091, 0.124, 0.4148], ["La", 0.5543, 0.5025, 0.0661], ["O", 0.531, 0.3031, 0.5662], ["O", 0.7458, 0.2518, 0.7349], ["Ca", 0.6441, 0.2489, 0.1674], ["Ca", 0.1874, 0.1953, 0.0489], ["O", 0.5712, 0.6239, 0.6893], ["Ca", 0.3915, 0.6955, 0.2259], ["O", 0.8022, 0.6463, 0.2496], ["N", 0.8154, 0.9507, 0.3241], ["Ca", 0.545, 0.1797, 0.4064], ["O", 0.9612, 0.4435, 0.3213], ["O", 0.2592, 0.3248, 0.9374], ["O", 0.5331, 0.1054, 0.2329], ["O", 0.0948, 0.5731, 0.4914], ["Ca", 0.3719, 0.9913, 0.7922], ["Ca", 0.752, 0.898, 0.5067], ["O", 0.2619, 0.8257, 0.1689], ["La", 0.7235, 0.3567, 0.546], ["O", 0.6505, 0.0638, 0.5184], ["N", 0.0105, 0.2056, 0.9904], ["Ca", 0.2031, 0.6948, 0.397], ["Ca", 0.3161, 0.8034, 0.9835], ["Ca", 0.0251, 0.5862, 0.8968], ["O", 0.1816, 0.6786, 0.9673], ["Ca", 0.8071, 0.7934, 0.9077], ["Ca", 0.9392, 0.6334, 0.3778], ["N", 0.8375, 0.4923, 0.6315], ["La", 0.8915, 0.0589, 0.0117], ["La", 0.9176, 0.3665, 0.7596], ["O", 0.2746, 0.0814, 0.1739], ["O", 0.5665, 0.4242, 0.8572], ["Ca", 0.9855, 0.6212, 0.6405], ["O", 0.7281, 0.4125, 0.1246], ["Ca", 0.6997, 0.5468, 0.8131], ["Ca", 0.9732, 0.8964, 0.4263], ["O", 0.9109, 0.0042, 0.5653], ["Ca", 0.4005, 0.9646, 0.2617], ["N", 0.859, 0.446, 0.9197], ["Ca", 0.1075, 0.063, 0.8062], ["O", 0.2168, 0.9406, 0.888], ["O", 0.0785, 0.4941, 0.0594], ["O", 0.3755, 0.5441, 0.5279], ["Ca", 0.812, 0.5848, 0.0676], ["O", 0.3464, 0.8096, 0.421], ["O", 0.4294, 0.8748, 0.6525], ["Ca", 0.1709, 0.3154, 0.7822], ["O", 0.4841, 0.8774, 0.9185], ["O", 0.665, 0.5172, 0.4464], ["O", 0.2405, 0.576, 0.2542], ["O", 0.3983, 0.0664, 0.4478], ["Ca", 0.2187, 0.4878, 0.6039], ["O", 0.0481, 0.7696, 0.3076], ["O", 0.0269, 0.2028, 0.7208], ["Ca", 0.3806, 0.2316, 0.2049], ["O", 0.6782, 0.6555, 0.9597], ["O", 0.8905, 0.2471, 0.528], ["Ca", 0.8654, 0.1157, 0.6983], ["O", 0.0833, 0.4764, 0.7388], ["La", 0.9446, 0.3616, 0.0732], ["O", 0.9386, 0.9791, 0.8379], ["Ca", 0.4487, 0.7078, 0.5519], ["O", 0.3256, 0.3604, 0.699], ["La", 0.0963, 0.6801, 0.1365], ["Ca", 0.0651, 0.1426, 0.5442], ["O", 0.4194, 0.6409, 0.0487]]}, "structure_after_r2scan": {"lattice_angstrom": [[12.358, 0.45, -0.304], [0.45, 11.906, -0.214], [-0.304, -0.214, 12.085]], "sites_fractional": [["Ca", 0.5571, 0.9637, 0.6258], ["Ca", 0.8601, 0.8826, 0.7029], ["Ca", 0.659, 0.9855, 0.1934], ["Ca", 0.6103, 0.2153, 0.6946], ["O", 0.7004, 0.1462, 0.0271], ["Ca", 0.4343, 0.273, 0.8739], ["Ca", 0.4771, 0.4668, 0.6721], ["Ca", 0.8678, 0.8164, 0.1815], ["O", 0.5323, 0.5585, 0.2406], ["La", 0.3552, 0.2269, 0.5505], ["La", 0.1338, 0.9756, 0.2288], ["Ca", 0.613, 0.0059, 0.9058], ["O", 0.2394, 0.098, 0.6531], ["Ca", 0.9921, 0.4013, 0.489], ["O", 0.0084, 0.9077, 0.1017], ["O", 0.7253, 0.8917, 0.0451], ["La", 0.1986, 0.4072, 0.3329], ["O", 0.1698, 0.3157, 0.5146], ["O", 0.699, 0.2879, 0.3354], ["Ca", 0.7211, 0.661, 0.5748], ["La", 0.2626, 0.4337, 0.0355], ["Ca", 0.2988, 0.9477, 0.528], ["N", 0.5003, 0.1106, 0.781], ["N", 0.9306, 0.6967, 0.0343], ["O", 0.9424, 0.736, 0.7872], ["Ca", 0.5381, 0.7645, 0.7941], ["Ca", 0.6251, 0.7041, 0.3261], ["Ca", 0.7322, 0.3062, 0.9355], ["O", 0.1368, 0.9932, 0.4246], ["Ca", 0.7326, 0.4696, 0.2798], ["Ca", 0.0431, 0.8402, 0.925], ["O", 0.871, 0.768, 0.5237], ["O", 0.2088, 0.3163, 0.1633], ["O", 0.3668, 0.3162, 0.3685], ["O", 0.614, 0.8053, 0.4945], ["O", 0.542, 0.8426, 0.2243], ["Ca", 0.4799, 0.4626, 0.3956], ["O", 0.4517, 0.3358, 0.0731], ["O", 0.6824, 0.8682, 0.7671], ["Ca", 0.5677, 0.7844, 0.0509], ["Ca", 0.8617, 0.1742, 0.3202], ["La", 0.538, 0.5078, 0.046], ["O", 0.5418, 0.3224, 0.551], ["O", 0.7649, 0.2947, 0.7243], ["Ca", 0.617, 0.2536, 0.1579], ["Ca", 0.1822, 0.1406, 0.0335], ["O", 0.5849, 0.6122, 0.6855], ["Ca", 0.3835, 0.6965, 0.2245], ["O", 0.7834, 0.6533, 0.2485], ["N", 0.82, 0.9837, 0.3088], ["Ca", 0.5839, 0.1658, 0.4187], ["O", 0.9401, 0.4351, 0.3059], ["O", 0.2519, 0.2702, 0.9258], ["O", 0.5321, 0.1157, 0.2463], ["O", 0.0931, 0.5682, 0.4848], ["Ca", 0.3553, 0.9976, 0.7998], ["Ca", 0.7454, 0.9179, 0.4626], ["O", 0.2451, 0.8189, 0.168], ["La", 0.7339, 0.3747, 0.5267], ["O", 0.6905, 0.079, 0.5677], ["N", 0.999, 0.1699, 0.127], ["Ca", 0.2044, 0.6903, 0.4025], ["Ca", 0.3016, 0.8176, 0.9904], ["Ca", 0.0247, 0.5862, 0.9008], ["O", 0.1683, 0.6971, 0.954], ["Ca", 0.7967, 0.7756, 0.9099], ["Ca", 0.9293, 0.632, 0.374], ["N", 0.8542, 0.5004, 0.6063], ["La", 0.8819, 0.0487, 0.0356], ["La", 0.9337, 0.3775, 0.7595], ["O", 0.2831, 0.0653, 0.1825], ["O", 0.5715, 0.3977, 0.8492], ["Ca", 0.9842, 0.6342, 0.6364], ["O", 0.7055, 0.4095, 0.1034], ["Ca", 0.6993, 0.5169, 0.8052], ["Ca", 0.9823, 0.9004, 0.4398], ["O", 0.9708, 0.9897, 0.607], ["Ca", 0.4161, 0.9625, 0.2965], ["N", 0.8756, 0.4273, 0.9341], ["Ca", 0.0763, 0.0319, 0.7652], ["O", 0.1946, 0.9755, 0.9056], ["O", 0.0941, 0.4921, 0.0568], ["O", 0.3671, 0.5533, 0.5283], ["Ca", 0.8072, 0.5728, 0.0631], ["O", 0.3489, 0.7999, 0.405], ["O", 0.4137, 0.8576, 0.6661], ["Ca", 0.1884, 0.2813, 0.7527], ["O", 0.4699, 0.8874, 0.9262], ["O", 0.6512, 0.5369, 0.4442], ["O", 0.2524, 0.5684, 0.2609], ["O", 0.4365, 0.0572, 0.4771], ["Ca", 0.22, 0.4887, 0.6114], ["O", 0.0369, 0.7596, 0.3153], ["O", 0.0259, 0.2053, 0.721], ["Ca", 0.3746, 0.2173, 0.2031], ["O", 0.6635, 0.6448, 0.9447], ["O", 0.9087, 0.2388, 0.4926], ["Ca", 0.8578, 0.1395, 0.6351], ["O", 0.0919, 0.4798, 0.7372], ["La", 0.9782, 0.3624, 0.115], ["O", 0.9236, 0.9856, 0.8547], ["Ca", 0.459, 0.7183, 0.5397], ["O", 0.3423, 0.3585, 0.7075], ["La", 0.103, 0.6867, 0.1336], ["Ca", 0.0843, 0.1407, 0.5387], ["O", 0.4236, 0.665, 0.0414]]}, "run_times": ["r²SCAN and HSE06 on the channel in our DFT code, 2 runs (3 to 12 atoms): 8 to 30 s each on 16 vCPUs (AMD EPYC, Intel Xeon).", "melt, quench and vibrations of the glass with PET-MAD, 6 runs (106 atoms): 1,030 to 1,549 s each on 4 vCPUs (AMD EPYC, Intel Xeon).", "r²SCAN relaxation of the glass in our DFT code, 6 runs (106 atoms): 311 to 874 s each on 16 vCPUs (AMD EPYC, Intel Xeon).", "levels of the glass in our DFT code, once with HSE06 and twice with dielectric-dependent PBE0, 6 runs (106 atoms): 339 to 764 s each on 16 vCPUs (AMD EPYC, Intel Xeon).", "melt and quench of the film with PET-MAD, 16 runs (135 atoms): 1,023 to 1,934 s each on 4 vCPUs (Intel Xeon).", "relaxation of the sheet on the film with PET-MAD and D3, 16 runs (171 atoms): 200 to 476 s each on 4 vCPUs (AMD EPYC, Intel Xeon).", "r²SCAN+rVV10 relaxation of the stack in our DFT code, 15 runs (171 atoms): 85 to 183 s each on 16 vCPUs (AMD EPYC, Intel Xeon).", "r²SCAN+rVV10 relaxation of the stack in our DFT code, with no result as it stopped with an error, 2 runs: 82 to 107 s each on 16 vCPUs (AMD EPYC)."]}